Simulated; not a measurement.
{"formula": "KCaVBr6", "space_group": "C2/c", "property": "band gap", "method": {"name": "HSE06, without phonons or spin–orbit coupling", "program": "dft", "known_error": "In our tests on 44 magnetic insulators of 3d metals, HSE06 missed the measured gap, mostly an edge of absorption, by 0.7 eV on average, and was usually too wide."}, "notes": ["The least direct gap is taken within one spin.", "HSE06's band edges were sought on its k-mesh, at points where the ground state's bands lie at or near their edges, and where its own levels pointed to a narrower gap. So a place that symmetry doesn't fix is usually taken from those bands, and is only rough.", "Excitations within a partly filled d shell can absorb light far below this gap.", "Coordinates of k are in the reciprocal axes of the conventional cell.", "The remaining notes are on the crystal's structure and ground state.", "The crystal's structure is within 0.1 Å of space group P-31c.", "r²SCAN+U+rVV10 can choose the wrong magnetic order, or give one to a crystal that really has none.", "With a U, an order of the d orbitals can distort a crystal far more than it really does."], "caution": "The crystal's structure or ground state is in some doubt; see the notes after the results.", "structure": {"cell": {"a": 7.054, "b": 12.35, "c": 13.496, "beta": 90.08}, "sites": [["K", "4a", 0, 0, 0], ["Ca", "4e", 0, 0.3354, 0.25], ["V", "4e", 0, 0.6676, 0.25], ["Br", "8f", 0.1276, 0.4825, 0.8636], ["Br", "8f", 0.1583, 0.192, 0.8625], ["Br", "8f", 0.2064, 0.1759, 0.3614]], "relaxed_in": "r²SCAN+U+rVV10 (U = 1 eV on V)", "starting_structure": "a calculated one from the Alexandria database"}, "values": {"band_gap_eV": 2.68, "gap_type": "indirect", "valence_top_at": "near k = (0.33, 1, 0)", "conduction_bottom_at": "Γ", "least_direct_gap_eV": 2.81, "least_direct_gap_at": "near k = (0.33, 1, 0)", "sizes_of_the_largest_moments_within_atomic_spheres_μB": {"V": 1.85}}, "ground_state": {"method": "r²SCAN+U+rVV10", "program": "dft", "energy_above_hull_meV_per_atom": 39, "band_gap_eV": 1.44, "magnetic_order": "ferromagnetic", "kind_of_order_is_decided_in_this_method": false}, "notes_on_the_results": {"notes": ["Both edges belong to the majority spin.", "The remaining notes are on the crystal's structure and ground state.", "The crystal's relaxation began in space group P-31c with 18 atoms in the primitive cell, and didn't keep that symmetry.", "The magnetic order is undecided, since the lowest states are too close to rank with confidence. The spins lie 7.1 Å or more apart and hardly couple, so they would be paramagnetic at all but the lowest temperatures.", "The gap depends on the order: in r²SCAN+U+rVV10 and on the same k-points, another state, with opposed spins and no net moment, has a gap that is 0.07 eV wider."]}, "run_times": {"this_property": ["HSE06 single point with band energies (18 atoms, 18 k-points, bands at 5 k-points, spin-polarised): 89 s on 32 vCPUs (Intel Xeon)."]}}